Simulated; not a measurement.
{"material": "amorphous Zn₄₀Sn₃₉Mg₂₁ oxide", "nominal_atomic_percent": {"Mg": 8.79, "O": 58.16, "Sn": 16.32, "Zn": 16.74}, "how_its_cells_were_made": "The learned potential PET-MAD-S 1.6 cooled 6 melts of about 102 atoms (starting temperature 3300 to 3800 K) at 72 to 220 K/ps, with its pressure corrected to DFT's, to 45% of their starting temperature, and then to 300 K in a few ps. VASP, in r²SCAN+rVV10 without spin, then relaxed each glass's atoms and volume at 0 K. Springs kept the hot anions from pairing. So fast a quench leaves more disorder than a real glass has, and the composition may really crystallise or unmix.", "cell": "Number 6 of 6. One cell's values scatter about the glass's.", "atoms_in_the_cell": {"Mg": 9, "O": 58, "Sn": 16, "Zn": 17}, "structure": {"method": "A learned potential's quench, last relaxed in r²SCAN+rVV10 by our DFT code.", "cubic_cell_side_angstrom": 10.676, "positions_angstrom": {"Mg": [[0.17, 4.27, 3.91], [7.64, 4.68, 6.35], [5.12, 8.79, 0.89], [5.13, 7.86, 9.03], [8.92, 2.23, 2.4], [3.18, 0.07, 1.46], [6.97, 7.85, 3.85], [8.14, 7.87, 1.08], [1.74, 2.07, 10.27]], "O": [[4.26, 6.96, 0.12], [7.04, 1.93, 1.73], [10.27, 0.84, 2.08], [6.71, 8.3, 10.4], [10.17, 2.5, 4.3], [8.01, 3.45, 9.6], [7.94, 0.72, 9.47], [0.2, 3.37, 0.01], [10.28, 0.4, 6.15], [0.13, 1.51, 8.86], [4.95, 1.78, 3.8], [7.61, 3.47, 4.81], [1.63, 5.62, 0.01], [0.57, 4.34, 7.96], [5.42, 1.78, 9.27], [9.57, 5.58, 4.8], [6.15, 3.62, 7.46], [5.52, 4.28, 0.1], [8.34, 6.81, 2.74], [0.68, 6.3, 2.48], [2.18, 1.79, 5.76], [1.69, 0.18, 0.2], [1.73, 9.72, 7.71], [5.54, 7.51, 2.51], [1.83, 3.53, 3.22], [8.81, 5.84, 7.44], [2.76, 1.78, 8.52], [1.11, 8.28, 0.03], [6.13, 4.59, 2.8], [5.43, 9.82, 4.39], [4.15, 9.51, 9.76], [9.26, 9.19, 0.06], [8.87, 2.99, 7.17], [3.84, 7.58, 7.54], [6.53, 8.96, 7.75], [7.47, 9.4, 2.41], [6.5, 6.44, 5.58], [9.35, 6.37, 10.64], [8.67, 8.57, 4.84], [10.59, 8.96, 2.78], [2.61, 0.74, 3.2], [3.52, 2.22, 0.81], [3.34, 5.69, 2.3], [8.06, 0.89, 3.88], [6.01, 6.25, 8.21], [1.34, 4.95, 5.45], [9.49, 4.13, 2.31], [5.14, 0.12, 1.34], [4.24, 4.35, 5.28], [9.22, 8.54, 8.08], [0.41, 7.73, 5.58], [7.41, 0.84, 6.6], [3.44, 4.72, 7.74], [4.61, 0.58, 6.7], [2.75, 9.45, 5.06], [3.39, 6.9, 5.09], [1.1, 6.97, 7.93], [3.13, 8.77, 1.97]], "Sn": [[2.26, 8.12, 6.46], [4.71, 5.99, 6.53], [3.67, 0.53, 4.94], [8.8, 1.82, 5.51], [5.51, 2.25, 0.54], [7.2, 2.05, 8.2], [10.03, 7.3, 3.79], [10.62, 5.83, 6.62], [2.38, 7.07, 1.17], [0.14, 9.92, 1.02], [6.36, 0.34, 2.92], [1.21, 0.94, 7.31], [7.86, 9.49, 9.24], [5.17, 5.75, 1.54], [9.9, 3.28, 8.94], [10.53, 5.13, 0.94]], "Zn": [[2.8, 5.22, 4.06], [6.14, 10.09, 6.26], [0.93, 1.58, 3.5], [9.08, 10.02, 3.4], [2.54, 3.66, 6.22], [7.5, 7.29, 7.19], [10.34, 7.52, 9.4], [5.73, 3.49, 4.4], [7.98, 4.93, 3.32], [4.32, 3.05, 8.14], [2.06, 5.45, 8.85], [9.75, 9.22, 6.34], [2.26, 9.37, 9.57], [4.18, 0.29, 8.56], [3.94, 8.27, 3.73], [3.35, 2.63, 2.7], [6.64, 4.82, 9.23]]}}, "density": {"method": "The volume that VASP's r²SCAN+rVV10 gave after the learned potential's quench.", "known_error": "It was 4% from the measured density (root mean square) in 45 oxide glasses and dense films.", "g_per_cm3": 5.67}, "thermal_conductivity": {"method": "Calculated by the harmonic theory of Allen and Feldman, in r²SCAN+rVV10 without spin, by our plane-wave PAW DFT code. That relaxed the cell's atoms again at its volume, to 0.003 eV/Å, and found its force constants by perturbation theory, at 500 eV and Γ. They were interpolated to 4×4×4 wavevectors, with the long-ranged forces of the Born charges. A mode's diffusivity sums its couplings to the others by the heat flux, and we gave that sum's delta function a Gaussian's standard deviation of 1.1 meV, which is four spacings of the lower half of the modes. The modes have Bose–Einstein statistics, and the structure is frozen at every temperature. Anharmonicity, the long free paths of sound waves, any electrons' heat and a film's interfaces are left out.", "known_error": "It usually reads low, and it failed its check on films. For about 55 bulk oxide glasses at room temperature, it gave a median 0.8 of the measured value, and 0.65 to 1.1 for eight in ten. About a quarter of those were measured as diffusivities, which we multiplied by our own heat capacities. For 19 oxide and nitride films the median was 0.8 too, but that range was 0.5 to 1.6, and it predicted the changes between one laboratory's films no better than assuming none. In–Zn and In–Ga–Zn oxides read 0.45 to 0.75, and no oxide of Hf or Zr could be checked. Other temperatures are nearly unchecked, and the cold values can be much lower still, as Si₃N₄'s was at 100 K.", "at_300_k_w_per_m_k": 0.805, "along_x_y_and_z_at_300_k_w_per_m_k": [0.836, 0.802, 0.778], "by_temperature_w_per_m_k": {"100 K": 0.439, "150 K": 0.587, "200 K": 0.688, "250 K": 0.758, "300 K": 0.805, "400 K": 0.863, "500 K": 0.894, "600 K": 0.912}}, "dielectric_response": {"method": "Perturbation theory in r²SCAN+rVV10 by our DFT code, on a shifted 2×2×2 mesh, with the ions' part from the harmonic modes at Γ. One soft mode can dominate that part in a cell.", "known_error": "These weren't themselves checked against measurements. In 356 oxide cells both constants were a median 2% above those of a method in VASP, whose static constant erred by about 25% against measured oxides. That one was 1.6 to 1.8 times too high for five of nine films with much La or Zr, and only 0.4 to 0.6 of the four highest measured constants, those of Nb₂O₅, SrTa₂O₆, LaLuO₃ and a bismuth borate.", "electronic_dielectric_constant": 3.96, "static_dielectric_constant": 12.8, "mean_born_charges_e": {"Mg": 2.14, "O": -2.02, "Sn": 3.86, "Zn": 2.12}}, "notes_on_the_results": {"remarks": ["1 of the 6 melts showed Bragg peaks at first, and ended amorphous only when cooled again, faster."]}, "run_times": ["r²SCAN+rVV10 relaxation, perturbation theory with a field and Allen–Feldman sums in our DFT code (100 atoms): 641 s on 16 vCPUs (AMD EPYC)."]}